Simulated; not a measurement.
{"material": "Al0.75Sc0.25N with Ca on 4.17% of the cation sites and Zr on 4.17% of the cation sites, stress-free", "series": ["Wurtzites with 2 Ca on cation sites and 2 Zr on cation sites, in a cell of 48 formula units, stress-free: the host changes", "Al0.75Sc0.25N with 2 X on cation sites and 2 Zr on cation sites, in a cell of 48 formula units, stress-free: the element X changes", "Al0.75Sc0.25N with 2 Ca on cation sites and 2 X on cation sites, in a cell of 48 formula units, stress-free: the element X changes", "Al0.75Sc0.25N with n Ca on cation sites and n Zr on cation sites, in a cell of 48 formula units, stress-free: the number n changes"], "method": "Plane-wave PAW DFT in our DFT code, with static nuclei, in a neutral periodic cell of 48 formula units, Al32Sc12Zr2Ca2N48. Structures were searched with the learned potential PET-MAD, which also proposed the steps, and relaxed on r²SCAN+rVV10's forces at the k-point (¼, ¼, ¼). Values in r²SCAN, PBEsol and LDA are each relaxed again in that functional, on its own lattice, and HSE06's are single points on the r²SCAN+rVV10 structures. Energies, gaps and charges are taken on four k-points that include Γ, after a search for lower electronic states, which also tries spin in the main method, and in the others if the gap is narrow. A gap is between the last filled and the first empty level there, a defect's included. The smooth cutoff is centred at 570 eV, or 510 eV in HSE06. The cell's size and c/a are free, and it keeps its hexagonal shape. The cations are in one fixed quasi-random arrangement. Coordinations are Hoppe's effective ones, with their weighted bond lengths. The dopants' and vacancies' sites aren't searched again in the reversed state, so it can differ in energy. Uniform reversal is a climbing elastic band on which the columns of atoms along c are held in step. The atoms are otherwise free. A barrier is its top over the starting state. That top wasn't tested for a second unstable direction, so a lower way may lie beside it. The polarisation is half the charge that a reversal moves along c, by Berry phases. Those phases, and the images' and the reversed state's energies, are at (¼, ¼, ¼). The steepest slope is the field along c at which the band's own path would run downhill throughout. Nothing is relaxed in a field, so it only estimates the intrinsic coercive field. Real films switch by nuclei and moving walls, at lower fields. The free path holds no atoms, and its barrier depends on the cell's size. It was searched with PET-MAD, on which its way between the saddles rests. The other methods have only the saddle that is highest in the main one.", "known_errors": ["The checks against measurements give mean differences, for r²SCAN+rVV10 unless another method is named. Our marks were set beforehand. A value's is in brackets, and changes between compositions or stresses have to be within 50% of their size, with 80% going the right way.", "The polarisation, against the remanent one of AlScN, AlBN, AlYN, AlGdN, GaScN and ZnMgO films: 7% off on 15 values (mark 10%); the changes are 37% off; 6 of 6 go the right way. This met our marks.", "The steepest slope of a uniform reversal's energy against its polarisation, in stress-free cells, against alloy films' coercive fields: 4.0 times as large on 9 values (mark 50%). This missed our marks. In clamped AlScN it's 6 times. Films switch by nuclei and moving walls.", "That slope's relative changes, against those of coercive fields: the changes are 39% off; 12 of 14 go the right way. This met our marks.", "Barriers have no measured values. Other dopants weren't checked, nor the effects of vacancies.", "VASP's r²SCAN+rVV10 differs by 1% on 6 barriers (of 228 meV per formula unit on average).", "In undoped crystals, on 24 barriers (of 409 meV per formula unit on average), the differences from the RPA are 3% for r²SCAN+rVV10, 4% for r²SCAN, 8% for PBEsol, 4% for LDA and 2% for HSE06.", "The free path is searched twice, the second time harder, and the lower sound one is kept. ", "Our DFT code warns that the Berry phases' mesh is coarse, but 2×2×4 k-points changed 7 polarisations by 0.2% at most.", "Another quasi-random arrangement of the dopants changed 12 uniform barriers by 4% on average, and 19 meV per formula unit at most."], "starting_state": {"r²SCAN+rVV10": {"a_A": 3.273, "c_A": 5.025, "c_over_a": 1.535, "mean_u": 0.3945, "least_and_most_buckling_of_a_column_A": [0.32, 0.64], "volume_per_cation_site_A3": 23.31, "by_element": {"Al": {"coordination": 4.0, "bond_A": 1.907, "bader_charge_e": 2.49}, "Zr": {"coordination": 4.1, "bond_A": 2.064, "bader_charge_e": 2.29}, "Sc": {"coordination": 4.0, "bond_A": 2.083, "bader_charge_e": 1.88}, "Ca": {"coordination": 4.1, "bond_A": 2.261, "bader_charge_e": 1.43}, "N": {"coordination": 3.7, "bond_A": 1.947, "bader_charge_e": -2.29}}}, "gap_eV": {"r²SCAN+rVV10": 3.25, "HSE06": 4.11}}, "uniform_reversal": {"by the layered hexagonal structure": {"motion": "Each buckled layer flattens, and buckles the other way.", "barrier_meV_per_formula_unit": {"r²SCAN+rVV10": 102.4, "r²SCAN": 111.7, "PBEsol": 71.1, "LDA": 65.1, "HSE06": 100.0}, "polarisation_uC_per_cm2": {"r²SCAN+rVV10": 109.5, "r²SCAN": 110.2, "PBEsol": 107.7, "LDA": 108.0}, "steepest_slope_as_a_field_there_and_back_MV_per_cm": {"r²SCAN+rVV10": [14.6, 12.5], "r²SCAN": [15.8, 13.7], "PBEsol": [10.8, 9.1], "LDA": [10.3, 8.5]}, "reversed_state's_energy_meV_per_formula_unit": {"r²SCAN+rVV10": 19.1, "r²SCAN": 18.8, "PBEsol": 17.0, "LDA": 17.7}, "r²SCAN+rVV10": {"anions'_mean_travel_against_the_cations_A": 1.053, "effective_charge_of_an_anion_over_that_travel_e": -3.02, "images": {"charge_switched_uC_per_cm2": [0.0, 7.1, 17.4, 32.5, 54.0, 83.0, 110.3, 141.7, 167.5, 187.0, 201.1, 211.3, 219.0], "energy_meV_per_formula_unit": [0.0, 6.9, 27.4, 58.1, 87.1, 98.5, 97.6, 101.9, 91.7, 67.6, 42.7, 25.5, 19.1], "largest_force_left_eV_per_A": 0.06}}, "top": {"r²SCAN+rVV10": {"a_A": 3.422, "c_A": 4.398, "c_over_a": 1.285, "mean_u": 0.5278, "least_and_most_buckling_of_a_column_A": [-0.15, -0.07], "volume_per_cation_site_A3": 22.3, "by_element": {"Al": {"coordination": 4.2, "bond_A": 1.953, "bader_charge_e": 2.51}, "Zr": {"coordination": 4.7, "bond_A": 2.096, "bader_charge_e": 2.31}, "Sc": {"coordination": 4.7, "bond_A": 2.111, "bader_charge_e": 1.88}, "Ca": {"coordination": 4.9, "bond_A": 2.256, "bader_charge_e": 1.4}, "N": {"coordination": 4.2, "bond_A": 1.996, "bader_charge_e": -2.3}}}, "gap_eV": {"r²SCAN+rVV10": 2.1, "HSE06": 2.9}}}}, "lowest_free_path_found": {"search": "PET-MAD relaxed 10 paths, towards 1 reversed state. The one that was kept, by its r²SCAN+rVV10 top, began as the route by the layered hexagonal structure, taken by single columns. It has 22 high summits in PET-MAD, of which r²SCAN+rVV10 refined 1.", "barrier_meV_per_formula_unit": {"r²SCAN+rVV10": 63.8, "r²SCAN": 62.8, "PBEsol": 57.7, "LDA": 57.4, "HSE06": 61.1}, "r²SCAN+rVV10": {"barrier_eV_per_cell": 3.06, "barrier_over_the_lowest_uniform_one": 0.62, "columns_at_the_top": {"under a fifth of the way": 7, "on their way": 3, "over four fifths of the way": 14}}, "top": {"r²SCAN+rVV10": {"a_A": 3.312, "c_A": 4.928, "c_over_a": 1.488, "mean_u": 0.5286, "least_and_most_buckling_of_a_column_A": [-0.59, 0.56], "volume_per_cation_site_A3": 23.41, "by_element": {"Al": {"coordination": 3.9, "bond_A": 1.904, "bader_charge_e": 2.49}, "Zr": {"coordination": 4.0, "bond_A": 2.069, "bader_charge_e": 2.31}, "Sc": {"coordination": 4.0, "bond_A": 2.085, "bader_charge_e": 1.89}, "Ca": {"coordination": 4.4, "bond_A": 2.293, "bader_charge_e": 1.43}, "N": {"coordination": 3.7, "bond_A": 1.945, "bader_charge_e": -2.29}}}, "gap_eV": {"r²SCAN+rVV10": 2.94, "HSE06": 3.78}}}, "changes": {"from": "AlN with Sc on 25% of the cation sites, stress-free", "the barrier to uniform reversal by the layered hexagonal structure, in meV per formula unit": {"r²SCAN+rVV10": -15.0, "r²SCAN": -15.1, "PBEsol": -14.3, "LDA": -14.7, "HSE06": -15.3, "methods_agree_on_the_sign": "yes"}, "the barrier on the lowest free path found, in meV per formula unit": {"r²SCAN+rVV10": -11.4, "r²SCAN": -10.4, "PBEsol": -13.7, "LDA": -16.0, "HSE06": -11.2, "methods_agree_on_the_sign": "yes"}, "the polarisation that reverses by the layered hexagonal structure, in μC/cm²": {"r²SCAN+rVV10": -7.4, "r²SCAN": -7.1, "PBEsol": -7.9, "LDA": -8.6, "methods_agree_on_the_sign": "yes"}}, "r²SCAN+rVV10_structure_at_the_top_by_the_layered_hexagonal_structure": {"cell_A": [[10.267, 0.0, 0.0], [0.0, 11.855, 0.0], [0.0, 0.0, 8.795]], "fractional_positions": {"Al": "0.9983 0.0012 0.9648; 0.1579 0.2447 0.9801; 0.9993 0.1591 0.2205; 0.1685 0.4080 0.2102; 0.9975 0.9995 0.4665; 0.1612 0.2472 0.4534; 0.9980 0.1567 0.7110; 0.9985 0.4971 0.9849; 0.1616 0.9230 0.2198; 0.0003 0.4972 0.4473; 0.1624 0.7536 0.4625; 0.9936 0.6723 0.7114; 0.1583 0.9168 0.7109; 0.3318 0.1691 0.2149; 0.4982 0.4122 0.2137; 0.5050 0.2483 0.4610; 0.3331 0.4993 0.9703; 0.5042 0.7570 0.9574; 0.5009 0.9230 0.2195; 0.5039 0.7578 0.4732; 0.5052 0.9205 0.7118; 0.8427 0.2381 0.9645; 0.6710 0.1615 0.2245; 0.6702 0.9995 0.4624; 0.8363 0.2381 0.4669; 0.6705 0.1577 0.7082; 0.8338 0.7579 0.9571; 0.8365 0.9241 0.2236; 0.6656 0.5033 0.4613; 0.8320 0.7583 0.4743; 0.6712 0.6792 0.7083; 0.8353 0.9212 0.7081", "Zr": "0.1582 0.4134 0.7264; 0.8343 0.4129 0.7165", "Sc": "0.1566 0.7518 0.9695; 0.3268 0.9979 0.9700; 0.5060 0.2463 0.9772; 0.3315 0.9989 0.4661; 0.3312 0.1672 0.7185; 0.5069 0.4147 0.7206; 0.3385 0.6721 0.2187; 0.3335 0.4959 0.4620; 0.3338 0.6756 0.7164; 0.6737 0.9948 0.9722; 0.8318 0.4008 0.2190; 0.6651 0.6810 0.2236", "Ca": "0.9928 0.6699 0.2226; 0.6708 0.5125 0.9760", "N": "0.0002 0.0014 0.2359; 0.1631 0.2454 0.2248; 0.0044 0.1626 0.4788; 0.1533 0.4071 0.4782; 0.9987 0.9993 0.7274; 0.1484 0.2413 0.7403; 0.9999 0.1605 0.9851; 0.1651 0.4153 0.9826; 0.0096 0.4816 0.2269; 0.1762 0.7677 0.2343; 0.0001 0.6613 0.4903; 0.1528 0.9143 0.4807; 0.9960 0.5114 0.7362; 0.1531 0.7577 0.7257; 0.9802 0.6590 0.9641; 0.1514 0.9227 0.9830; 0.3316 0.0056 0.2294; 0.5030 0.2453 0.2348; 0.3305 0.1808 0.4749; 0.5104 0.4094 0.4782; 0.3308 0.9896 0.7258; 0.5157 0.2399 0.7286; 0.3215 0.1735 0.9861; 0.4845 0.4156 0.9847; 0.3302 0.4860 0.2270; 0.4981 0.7688 0.2419; 0.3339 0.6760 0.4794; 0.5117 0.9192 0.4810; 0.3306 0.4985 0.7343; 0.5115 0.7616 0.7214; 0.3455 0.6640 0.9761; 0.4972 0.9119 0.9834; 0.6671 0.0012 0.2347; 0.8365 0.2293 0.2428; 0.6673 0.1630 0.4762; 0.8376 0.4105 0.4758; 0.6694 0.9986 0.7254; 0.8348 0.2312 0.7209; 0.6849 0.1675 0.9888; 0.8548 0.3960 0.9757; 0.6568 0.4963 0.2436; 0.8229 0.7737 0.2494; 0.6658 0.6699 0.4853; 0.8342 0.9257 0.4831; 0.6741 0.5154 0.7155; 0.8342 0.7596 0.7136; 0.6691 0.6986 0.9739; 0.8497 0.9138 0.9815"}}, "run_times": ["one route's r²SCAN+rVV10 relaxations and elastic bands in our DFT code, with starts and steps from PET-MAD (96 atoms): 506 s on 8 vCPUs (AMD EPYC).", "a search for paths with PET-MAD, and its r²SCAN+rVV10 saddles in our DFT code, 2 runs (96 atoms): 2,615 to 9,490 s each on 16 vCPUs (Intel Xeon).", "r²SCAN+rVV10 single points in our DFT code, with a search for lower electronic states and Bader charges (96 atoms): 1,410 s on 8 vCPUs (Intel Xeon).", "the phases, bands and saddle relaxed again in r²SCAN, in our DFT code, with steps from PET-MAD (96 atoms): 511 s on 8 vCPUs (AMD EPYC).", "r²SCAN single points in our DFT code, with a search for lower electronic states (96 atoms): 382 s on 8 vCPUs (AMD EPYC).", "the phases, bands and saddle relaxed again in PBEsol, in our DFT code, with steps from PET-MAD (96 atoms): 490 s on 8 vCPUs (Intel Xeon).", "PBEsol single points in our DFT code, with a search for lower electronic states (96 atoms): 73 s on 8 vCPUs (AMD EPYC).", "the phases, bands and saddle relaxed again in LDA, in our DFT code, with steps from PET-MAD (96 atoms): 501 s on 8 vCPUs (Intel Xeon).", "LDA single points in our DFT code, with a search for lower electronic states (96 atoms): 67 s on 8 vCPUs (AMD EPYC).", "HSE06 single points in our DFT code, with a search for lower electronic states (96 atoms): 39 s on one H100.", "r²SCAN+rVV10 single points in our DFT code, with a search for lower electronic states and Berry phases (96 atoms): 613 s on 8 vCPUs (Intel Xeon).", "r²SCAN single points in our DFT code, with a search for lower electronic states and Berry phases (96 atoms): 539 s on 8 vCPUs (Intel Xeon).", "PBEsol single points in our DFT code, with a search for lower electronic states and Berry phases (96 atoms): 136 s on 8 vCPUs (AMD EPYC).", "LDA single points in our DFT code, with a search for lower electronic states and Berry phases (96 atoms): 130 s on 8 vCPUs (AMD EPYC)."]}